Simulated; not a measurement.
{"formula": "C7H11MnN2O4P", "space_group": "P2_1", "property": "band gap and magnetic moments under pressure", "method": {"name": "r²SCAN+rVV10, from cells of slightly less and more volume with the shape and atoms relaxed, at 0 K", "program": "dft", "known_error": "In our tests of r²SCAN on nine mostly stiff crystals without moments, the gap's dE/d ln V was on average 1.0 eV from the measured one and its dE/dP 7 meV per GPa, though a soft crystal's error per GPa can be many times that, and those tests say nothing of a magnet's slopes."}, "notes": ["Its molecules, chains or layers are only weakly bound to one another, so the modulus, and any slope per GPa, is rough.", "The remaining notes are on the crystal's structure and ground state.", "Without a U, the gap in r²SCAN+rVV10 of a compound with moments on an open d shell can be several times too narrow.", "r²SCAN+rVV10 can choose the wrong magnetic order, or give one to a crystal that really has none."], "caution": "Some of these results are doubtful; see the notes after them.", "values": {"gap_slope_with_pressure_meV_per_GPa": null, "gap_slope_with_log_volume_eV": null, "least_direct_gap_slope_with_log_volume_eV": null, "log_moment_slope_with_log_volume": -0.01, "hydrostatic_bulk_modulus_GPa": 21.6}, "structure": {"cell": {"a": 5.071, "b": 10.105, "c": 9.32, "beta": 90.96}, "sites": [["N", "2a", 0.0185, 0, 0.1892], ["N", "2a", 0.2252, 0.7262, 0.7182], ["H", "2a", 0.0498, 0.5936, 0.3987], ["H", "2a", 0.0177, 0.9752, 0.8705], ["H", "2a", 0.1228, 0.3099, 0.7424], ["H", "2a", 0.1616, 0.9868, 0.4063], ["H", "2a", 0.1709, 0.9521, 0.1411], ["H", "2a", 0.2775, 0.0517, 0.9056], ["H", "2a", 0.2872, 0.1173, 0.3001], ["H", "2a", 0.3385, 0.4464, 0.7179], ["H", "2a", 0.3576, 0.3846, 0.4984], ["H", "2a", 0.4087, 0.7408, 0.3165], ["H", "2a", 0.4914, 0.3696, 0.2458], ["Mn", "2a", 0.1377, 0.6698, 0.959], ["C", "2a", 0.0981, 0.6512, 0.6201], ["C", "2a", 0.1102, 0.0599, 0.3235], ["C", "2a", 0.1578, 0.6551, 0.475], ["C", "2a", 0.1936, 0.4031, 0.7897], ["C", "2a", 0.3579, 0.7381, 0.4293], ["C", "2a", 0.4109, 0.8097, 0.6728], ["C", "2a", 0.4854, 0.8175, 0.5305], ["P", "2a", 0.3621, 0.3774, 0.9609], ["O", "2a", 0.0948, 0.0637, 0.868], ["O", "2a", 0.1683, 0.3106, 0.0616], ["O", "2a", 0.3885, 0.7988, 0.0687], ["O", "2a", 0.4275, 0.5186, 0.0111]], "relaxed_in": "r²SCAN+rVV10", "starting_structure": "a measured one from the Crystallography Open Database"}, "ground_state": {"method": "r²SCAN+rVV10", "program": "dft", "energy_above_hull_meV_per_atom": 150, "band_gap_eV": 1.59, "magnetic_order": "antiferromagnetic"}, "notes_on_the_results": {"notes": ["With 2% less and more volume (steps of 0.02 in ln V), and the shape and atoms relaxed, in the same magnetic order, the pressure changes by +0.46 and −0.40 GPa, which is a bulk modulus of 21.6 GPa. Each 1% of volume changes a by 0.20%, b by 0.27% and c by 0.53%, and the angles too.", "The r²SCAN+rVV10 gap changes by −61 meV when squeezed and by +30 meV when stretched. Those make no single slope. The squeezed side alone gives a dE/d ln V of 3.03 eV and the stretched side 1.49, and neither counts as a result.", "The least direct gap changes by −60 meV when squeezed and by +25 meV when stretched. Those make no single slope. The squeezed side alone gives a dE/d ln V of 3.00 eV and the stretched side 1.27, and neither counts as a result.", "The integral of the spin density's size, which is 0.19 μB per atom, changes by +0.04% when squeezed and by −0.02% when stretched, so d ln m/d ln V is −0.01.", "The remaining notes are on the crystal's structure and ground state.", "Its volume ends 5% smaller than in the measured structure from which it began. The calculation leaves out thermal and zero-point expansion."]}, "run_times": {"this_property": ["r²SCAN+rVV10 relaxation in a fixed cell, 9 runs (52 atoms, 90 k-points, spin-polarised): from 2.5 min (4 steps) to 6.5 min (10 steps) on 16 vCPUs (AMD EPYC), summing to 38 min.", "r²SCAN+rVV10 single point with band energies, 3 runs (52 atoms, 90 k-points, spin-polarised): from 2.0 min (bands at 96 k-points) to 2.3 min (bands at 98 k-points) on 16 vCPUs (AMD EPYC), summing to 6.4 min.", "Together these used 12 vCPU-hours."]}}